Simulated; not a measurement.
{"formula": "Mg2TiIr3", "space_group": "Cmmm", "property": "optical response and colour of a metal", "method": {"name": "r²SCAN", "program": "dft", "known_error": "In our tests on 21 metals, its reflectance near 633 nm missed the measured one by 4 percentage points in the median, but by 19 to 28 in copper, TiN and AuAl₂, and in an earlier test by 38 in VN."}, "notes": ["The spectrum is that of independent particles, without local fields or spin–orbit coupling. The free electrons' damping isn't calculated, but taken as 0.1 eV. The transitions between bands are smeared by 0.1 eV, and their lifetimes, which would smooth peaks and dips, are left out.", "A reflectance is a flat surface's at normal incidence, and the colour is that of its mirror reflection in daylight. They and ε are means over polarisations. The film is free-standing and has that mean ε, and the sunlight is AM1.5G. The sphere is far smaller than the wavelength, and a value for a range is a mean over photon energy. The dip is the lowest clear local minimum from 390 to 750 nm, and its place is only rough.", "The lowest plasmon is taken as the first energy at which ε₁ rises through zero with an ε₂ under 2, or under 5 if that zero is sharp. The strongest peak of energy loss can lie far higher. Over 8 eV ε₁ often grazes zero, so the plasmon can be many eV wide, and another zero could have counted. Its energy hasn't been tested against measurement."], "structure": {"cell": {"a": 4.36, "b": 13.061, "c": 6.177}, "sites": [["Mg", "2a", 0, 0, 0], ["Mg", "2d", 0, 0, 0.5], ["Mg", "4i", 0, 0.3331, 0], ["Ti", "4j", 0, 0.3366, 0.5], ["Ir", "4l", 0, 0.5, 0.2537], ["Ir", "8n", 0, 0.1692, 0.2585]], "relaxed_in": "r²SCAN", "starting_structure": "a calculated one from the Alexandria database"}, "values": {"unscreened_plasma_energy_of_free_electrons_eV": 5.6, "least_unscreened_plasma_energy_over_polarisations_eV": 5.33, "polarisation_of_plasmon_and_onset": "none, as they are those of the mean ε", "lowest_plasmon_eV": 16.81, "interband_onset_eV": null, "reflectance_percent": {"450 nm": 50, "550 nm": 49, "633 nm": 53, "650 nm": 54}, "permittivity_at_633_nm": {"ε1": 0.84, "ε2": 20}, "dip_in_reflectance": {"wavelength_nm": 510, "reflectance_percent": 48}, "interband_ε2": {"0.5 eV": 28, "0.75 eV": 16, "1 eV": 12, "1.25 eV": 16, "1.5 eV": 24, "2 eV": 19, "3 eV": 19, "5 eV": 9.8}, "colour_CIELAB": {"L*": 76, "a*": 3, "b*": 0, "C*": 3}, "sunlight_absorbed_by_an_opaque_piece_percent": 43, "daylight_through_a_10_nm_film_percent": 24, "width_of_hyperbolic_range_eV": 0.0, "absorption_of_a_small_sphere_in_water_um2_per_um3": {"400 to 700 nm": 12, "700 to 1350 nm": 6.1}, "mean_interband_ε2_from_800_to_2500_nm": 17}, "ground_state": {"method": "r²SCAN", "program": "dft", "energy_above_hull_meV_per_atom": 0, "magnetic_order": "none"}, "notes_on_the_results": {"notes": ["The free electrons' plasma energy is 5.60 eV (5.8 along a, 5.7 along b and 5.3 along c). The mean ε₁ first rises through zero at 1.17 eV, but with an ε₂ of 16 that is too damped to count as a plasmon. The lowest zero that is sharp, or has little loss, is the plasmon at 16.81 eV.", "Up to 8 eV, the mean ε₂ of the transitions between bands has a local peak of 26 at 1.6 eV. It is already over 1 at 0.3 eV, the lowest energy that is looked at, so no onset is given. A clear window, in which it stays under 1 just above the plasmon, is looked for only where the plasmon lies under 5 eV.", "At 633 nm, depending on the polarisation, it reflects 51% along a, 50% along b and 57% along c, a contrast of 7 points.", "Between 0.5 and 5 eV, a small sphere of it in water absorbs with its most prominent peak at 1.11 eV, where its cross-section for each volume is 8.2 μm² per μm³ and ε is −4.0 + 12i for the polarisation that absorbs most. By 5 eV that cross-section has risen further, to 54. The sphere's plasmon needs ε₁ near −3.5 and a small ε₂.", "From 1.63 eV to 1.89 eV, ε₁ is negative for one polarisation and positive for another, and that is the widest of several such stretches. But to count as hyperbolic it has to be larger in size than ε₂ in both, and no such range is 0.05 eV wide. Within that stretch it comes nearest at 1.72 eV, where ε is −2.2 + 23i along a, −0.80 + 23i along b and 9.3 + 30i along c."]}, "run_times": {"this_property": ["r²SCAN single point with independent-particle optics (12 atoms, 320 k-points, 80-point k-mesh for the optics, 179 bands, k·p interpolation between the k-points): 2.1 min on 4 vCPUs (AMD EPYC)."]}}